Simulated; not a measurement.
{"formula": "SrIrIn6", "space_group": "P4/mmm", "property": "electric field gradients and quadrupole couplings", "method": {"name": "r²SCAN", "program": "dft", "known_error": "These runs use's own PAW data, which differ from the ground state's."}, "notes": ["The gradients are for atoms at rest. Vzz is the tensor's principal value of largest size. A coupling is the size of eQVzz/h, for the isotope's tabulated quadrupole moment Q (Stone, IAEA, INDC(NDS)-0833, 2021). A site's number counts its element's sites in the structure's order.", "Spin–orbit coupling is left out, which can move the gradients at and beside Ir and In. In our tests it moved some heavy elements' by next to nothing, and Bi's in Bi₂Se₃ by over half.", "At Sr, In1 and In2, a coarser mesh of k-points may change the gradient by up to a quarter, or by 0.04 × 10²¹ V/m² where it is small."], "structure": {"cell": {"a": 4.628, "c": 9.574}, "sites": [["Sr", "1a", 0, 0, 0], ["Ir", "1b", 0, 0, 0.5], ["In", "2h", 0.5, 0.5, 0.1455], ["In", "4i", 0, 0.5, 0.3415]], "relaxed_in": "r²SCAN", "starting_structure": "a calculated one from the Alexandria database"}, "values": {"sites": {"Sr": {"Vzz_1e21_V_per_m2": 4.39, "asymmetry": 0.0, "isotope": "87Sr", "quadrupole_coupling_size_MHz": 32.4, "highest_NQR_line_MHz": 5.4}, "Ir": {"Vzz_1e21_V_per_m2": -0.35, "asymmetry": 0.0, "Vzz_axis": "along c", "isotope": "191Ir", "quadrupole_coupling_size_MHz": 6.89, "highest_NQR_line_MHz": 3.44}, "In1": {"Vzz_1e21_V_per_m2": -3.05, "asymmetry": 0.0, "isotope": "115In", "quadrupole_coupling_size_MHz": 56.9, "highest_NQR_line_MHz": 9.48}, "In2": {"Vzz_1e21_V_per_m2": 12.7, "asymmetry": 0.5, "isotope": "115In", "quadrupole_coupling_size_MHz": 237, "highest_NQR_line_MHz": 38.8}}}, "ground_state": {"method": "r²SCAN", "program": "dft", "energy_above_hull_meV_per_atom": 23, "magnetic_order": "none"}, "notes_on_the_results": {"notes": ["By Löwdin's projections in the DFT code, Ir's d orbitals hold 8.30 electrons, and dxy + dx²−y² − (dxz + dyz)/2 − dz² is −0.02, with z along the axis of Vzz. These counts move charge from anions to cations, so they compare only between sites with like neighbours, and to about 0.03 electron. A positive imbalance makes Vzz more positive, but uneven p orbitals, which aren't counted, often outweigh it.", "The gradient at Ir is less sure than the known error says.", "The remaining notes are on the crystal's structure and ground state.", "The crystal lies 23 meV per atom above another structure of this formula, one from OQMD in space group Pmma."]}, "run_times": {"this_property": ["r²SCAN single point with electric field gradients (8 atoms, 1,960 k-points): 63 s on 4 vCPUs (Intel Xeon).", "r²SCAN single point with electric field gradients on a coarser k-mesh as a check (8 atoms, 968 k-points): 72 s on 4 vCPUs (Intel Xeon).", "r²SCAN single point (8 atoms, 432 k-points): 11 s on 4 vCPUs (AMD EPYC).", "Together these used 9.7 vCPU-minutes."]}}